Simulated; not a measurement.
{"formula": "NiAu3Zn", "space_group": "Cmcm", "property": "relaxed structure and formation energy", "method": {"name": "r²SCAN", "program": "our DFT code", "known_error": "On alloys and other crystals with few anions or none in our tests, it missed measured formation enthalpies by 0.05 eV per atom and volumes by 1.5% on average. Its competing phases and elements may have used any of our builds. Put on one zero, their energies agreed within 0.13 meV per atom in nine of ten, but about one magnetic run in fifty ended in another state."}, "notes": ["A learned potential took the relaxation's first steps, and DFT finished it. No distortion of lower symmetry was looked for, except any that an order of spins or orbitals brings, so the crystal may be unstable against one.", "The values with spin–orbit coupling rest on a further run, with no atom moved. All the others leave it out. In our tests on six compounds, our DFT code and VASP differed by 0.01 eV per atom on average in the coupling's effect on the formation energy.", "The hull is built from a list of measured and predicted phases of these elements, in the same method. Most of those were relaxed by a learned potential and then loosely by DFT, which in a few left the potential's cell as it was.", "In our tests the cohesive energies of 22 transition metals missed by 0.4 eV per atom on average, and a compound carries its elements' errors in proportion.", "The states at the Fermi level are averaged over about 0.1 eV.", "A label such as Au1 counts that element's sites, in the structure's order.", "The formation energy is relative to ferromagnetic fcc Ni, fcc Au and hcp Zn.", "Our list of phases has no other structure of this formula, so none was compared."], "values": {"formation_energy_eV_per_atom": -0.08, "energy_above_hull_meV_per_atom": 39, "cohesive_energy_eV_per_atom": 3.36, "band_gap_eV": 0.0, "states_at_fermi_level_per_eV_per_atom": 0.43, "unenhanced_sommerfeld_coefficient_mJ_per_K2_per_mol_of_atoms": 1.0, "density_g_per_cm3": 15.57, "volume_Å3_per_atom": 15.25, "magnetic_order": "none", "list_of_orders": [{"order": "parallel spins (0.2 μB on Ni)", "energy_meV_per_magnetic_atom": -1.8}, {"order": "no moments", "energy_meV_per_magnetic_atom": 0}], "formation_energy_with_spin_orbit_eV_per_atom": -0.092, "band_gap_with_spin_orbit_eV": 0.0, "states_at_fermi_level_with_spin_orbit_per_eV_per_atom": 0.44, "dimensions_of_bonding": 3, "is_polar": false, "nearest_neighbours_Å": {"Au–Zn": 2.66, "Ni–Au": 2.67}, "neighbours": {"Ni": "8 Au (2 at 2.67, 4 at 2.68 and 2 at 2.69 Å) and 4 Zn at 2.91 Å [cuboctahedron]", "Au1": "2 Zn at 2.66 Å, 2 Ni at 2.67 Å and 8 Au (4 at 2.91, 2 at 2.96 and 2 at 2.98 Å) [cuboctahedron]", "Au2": "4 Ni (2 at 2.68 and 2 at 2.69 Å), 4 Zn (2 at 2.69 and 2 at 2.70 Å) and 4 Au at 2.91 Å [cuboctahedron]", "Au3": "2 Zn at 2.68 Å, 2 Ni at 2.68 Å and 8 Au (4 at 2.91, 2 at 2.94 and 2 at 2.96 Å) [cuboctahedron]", "Zn": "8 Au at 2.66 to 2.70 Å and 4 Ni at 2.91 Å [cuboctahedron]"}, "lowest_mixture_of_other_formulas": [{"formula": "Au3Zn", "space_group": "Cmce", "share_of_atoms": 0.8, "formation_energy_eV_per_atom": -0.149, "structure_is_from": "the Materials Project"}, {"formula": "Ni", "share_of_atoms": 0.2}], "energy_above_that_mixture_meV_per_atom": 39}, "structure": {"cell": {"a": 4.119, "b": 17.988, "c": 4.116}, "sites": [["Ni", "4c", 0, 0.1541, 0.25], ["Au", "4c", 0, 0.5598, 0.25], ["Au", "4c", 0, 0.7504, 0.25], ["Au", "4c", 0, 0.9416, 0.25], ["Zn", "4c", 0, 0.3463, 0.25]], "relaxed_in": "r²SCAN", "before_relaxation": {"source": "a calculated one from the Alexandria database", "space_group": "Cmcm", "cell": {"a": 4.157, "b": 18.477, "c": 4.131}, "sites": [["Ni", "4c", 0, 0.1539, 0.25], ["Au", "4c", 0, 0.5594, 0.25], ["Au", "4c", 0, 0.7503, 0.25], ["Au", "4c", 0, 0.9423, 0.25], ["Zn", "4c", 0, 0.3465, 0.25]]}}, "notes_on_the_results": {"notes": ["This is the lowest state found from ten collinear starts. The list's distances and energies, per Ni, are from rougher runs with fewer k-points, on the structure relaxed from parallel spins. The differences below zero are too small for those runs to tell, and the lowest had no final run."]}, "run_times": {"relaxation_and_ground_state": ["The learned potential PET-OMat, first guess at the structure, which DFT may not use (10 atoms): 10 s on 4 vCPUs (AMD EPYC).", "Our DFT code, r²SCAN single point, 9 runs (10 atoms): from 13 s (200 k-points, light settings) to 1.9 min (200 k-points, spin-polarised, light settings) on 4 vCPUs (AMD EPYC), summing to 4.5 min.", "Our DFT code, r²SCAN single point, 8 runs (spin-polarised): from 19 s (10 atoms, 576 k-points) to 57 s (20 atoms, 100 k-points, light settings) on 16 vCPUs (AMD EPYC), summing to 5.7 min.", "Our DFT code, r²SCAN relaxation, 3 runs (10 atoms): from 14 s (576 k-points, 4 steps) to 20 s (270 k-points, spin-polarised, 5 steps) on 16 vCPUs (AMD EPYC), summing to 54 s.", "Our DFT code, r²SCAN single point with band energies (10 atoms, 320 k-points, bands at 254 k-points): 15 s on 16 vCPUs (AMD EPYC).", "Our DFT code, r²SCAN single point with density of states (10 atoms, 189 k-points, 1,512-point k-mesh for the density of states): 10 s on 16 vCPUs (AMD EPYC).", "Our DFT code, r²SCAN+SOC single point with density of states (10 atoms, 189 k-points, 1,512-point k-mesh for the density of states): 34 s on 16 vCPUs (AMD EPYC).", "Together these used 2.3 vCPU-hours."]}}